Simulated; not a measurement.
{"formula": "La2MnPt7P3", "space_group": "I-4m2", "property": "electric field gradients and quadrupole couplings", "method": {"name": "r²SCAN", "program": "dft", "known_error": "In our tests on 74 crystals, none a known magnet or with a U, 83 quadrupole couplings lay typically 10% from the measured ones, but small ones can be far off, and in four salts with nearly degenerate d orbitals Fe's Mössbauer splittings were mostly 1.6 to 3 times too large."}, "notes": ["The gradients are for atoms at rest. Vzz is the tensor's principal value of largest size. A coupling is the size of eQVzz/h, for the isotope's tabulated quadrupole moment Q (Stone, IAEA, INDC(NDS)-0833, 2021). A site's number counts its element's sites in the structure's order.", "Spin–orbit coupling is left out, which can move the gradients at and beside Pt. In our tests it moved some heavy elements' by next to nothing, and Bi's in Bi₂Se₃ by over half.", "The remaining notes are on the crystal's structure and ground state.", "r²SCAN can give a metal moments that are too large, or that the real one lacks, and can choose the wrong order."], "caution": "Some of these results are doubtful; see the notes after them.", "values": {"sites": {"La": {"Vzz_1e21_V_per_m2": 4.96, "asymmetry": 0.14, "isotope": "139La", "quadrupole_coupling_size_MHz": 24.7, "highest_NQR_line_MHz": 5.28}, "Mn": {"Vzz_1e21_V_per_m2": -0.19, "asymmetry": 0.62, "Vzz_axis": "along c", "isotope": "55Mn", "quadrupole_coupling_size_MHz": 1.53, "highest_NQR_line_MHz": 0.431}, "Pt1": {"Vzz_1e21_V_per_m2": null}, "Pt2": {"Vzz_1e21_V_per_m2": null}, "Pt3": {"Vzz_1e21_V_per_m2": null}, "Pt4": {"Vzz_1e21_V_per_m2": null}, "P1": {"Vzz_1e21_V_per_m2": 0.65, "asymmetry": 0.01}, "P2": {"Vzz_1e21_V_per_m2": 1.26, "asymmetry": 0.26}}}, "structure": {"cell": {"a": 4.132, "c": 26.9}, "sites": [["La", "4e", 0, 0, 0.1643], ["Mn", "2a", 0, 0, 0], ["Pt", "2b", 0, 0, 0.5], ["Pt", "4e", 0, 0, 0.2928], ["Pt", "4f", 0, 0.5, 0.0709], ["Pt", "4f", 0, 0.5, 0.5721], ["P", "2c", 0, 0.5, 0.25], ["P", "4e", 0, 0, 0.3825]], "relaxed_in": "r²SCAN", "starting_structure": "a calculated one, made by putting other elements into a structure from the Materials Project or the Crystallography Open Database and relaxing it with the learned potential PET-OMat"}, "ground_state": {"method": "r²SCAN", "program": "dft", "energy_above_hull_meV_per_atom": 0, "magnetic_order": "antiferromagnetic", "kind_of_order_is_decided_in_this_method": false}, "notes_on_the_results": {"notes": ["In 10²¹ V/m², Vzz comes out as −1.02 (asymmetry 0.06) at Pt1, +52.9 (asymmetry 0.45) at Pt2, −2.95 (asymmetry 0.09) at Pt3 and −3.03 (asymmetry 0.42) at Pt4. That isn't given as a value, since it's what is left of large parts that cancel, on which our codes have disagreed.", "At Mn, a coarser mesh of k-points changes the gradient by 9%.", "By Löwdin's projections, Mn's d orbitals hold 5.41 electrons, and dxy + dx²−y² − (dxz + dyz)/2 − dz² is −0.01, with z along the axis of Vzz. These counts move charge from anions to cations, so they compare only between sites with like neighbours, and to about 0.03 electron. A positive imbalance makes Vzz more positive, but uneven p orbitals, which aren't counted, often outweigh it.", "At La, P1 and P2, a coarser mesh of k-points may change the gradient by up to a quarter, or by 0.04 × 10²¹ V/m² where it is small.", "The gradients are those of the magnetic state, whose order, uneven filling of the orbitals or slight distortion can give a site a gradient or an asymmetry that the structure's symmetry forbids. Where it makes a site's atoms differ, the largest is given. Vzz runs from −2.95 to −2.83 at Pt3 and from −3.03 to −2.92 at Pt4. An NQR line leaves out the hyperfine field of that order, which would split it.", "The remaining notes are on the crystal's structure and ground state.", "The magnetic order is undecided, since the lowest states are too close to rank with confidence."]}, "run_times": {"this_property": ["r²SCAN single point with electric field gradients, 2 runs (26 atoms, spin-polarised): 1.9 min (144 k-points) and 3.8 min (225 k-points) on 16 vCPUs (AMD EPYC).", "r²SCAN single point (26 atoms, 196 k-points, spin-polarised): 4.4 min on 16 vCPUs (AMD EPYC).", "Together these used 2.7 vCPU-hours."]}}